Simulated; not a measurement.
{"formula": "Fe2O3", "space_group": "Pna2_1", "property": "magnetocrystalline anisotropy and orbital moments", "method": {"name": "r²SCAN with spin–orbit coupling, in the projected form, by second variation, without the spins' canting", "program": "dft", "known_error": "On insulators with first-row d³ or high-spin d⁵ ions in our tests, it missed the measured anisotropy by up to 0.35 meV per magnetic atom. On eight of those in the DFT code, second variation missed by up to 0.13 meV, which was half of that crystal's measured value, and gave the wrong sign for one with a tiny anisotropy. r²SCAN has no unique form for spins that can tilt. On 60 random magnets with small cells, in the DFT code but with older PAW data and coarser k-meshes, the spin–orbit part in its multicollinear form, which we trust less, differed from the projected form's by a median of 21%, and had the other sign for 6."}, "notes": ["These values belong to the calculated collinear order, which may well not be the real one, and another order would have others.", "The anisotropy is for 0 K, and includes the dipolar energy. We haven't tested the orbital moments against measurements.", "The remaining notes are on the crystal's structure and ground state.", "A real form can lie above another if it is made at high pressure or temperature. DFT can also misrank two forms, as r²SCAN puts rutile above anatase, and hcp Co above bcc.", "In our tests on oxides, the gap in r²SCAN with a U missed measured ones by 0.5 eV on average, and was about as often too wide as too narrow.", "r²SCAN+U can choose the wrong magnetic order, or give one to a crystal that really has none."], "caution": "Some of these results are doubtful; see the notes after them.", "values": {"anisotropy_constant_MJ_per_m3": 0.15, "anisotropy_energy_meV_per_magnetic_atom": 0.025, "easy_axis": "a", "hard_axis": "c", "direction_is_clear_of_the_known_error": false, "orbital_moments_μB": {"spins along a": {"Fe1": 0.017, "Fe2": 0.017, "Fe3": 0.016, "Fe4": 0.017}, "spins along b": {"Fe1": 0.017, "Fe2": 0.016, "Fe3": 0.016, "Fe4": 0.017}}}, "measured": ["Measured on Fe2O3 (γ (maghemite)): magnetic anisotropy constant -0.00464 MJ/m³ (298 K).", "Measured on Fe2O3 (inverse spinel, Fd-3m): magnetic anisotropy constant -0.00464 MJ/m³.", "Measured on Fe2O3 (gamma): magnetic anisotropy constant -0.00464 MJ/m³."], "structure": {"cell": {"a": 5.096, "b": 8.803, "c": 9.523}, "sites": [["Fe", "4a", 0.185, 0.1493, 0], ["Fe", "4a", 0.1841, 0.4665, 0.2045], ["Fe", "4a", 0.1939, 0.8404, 0.1932], ["Fe", "4a", 0.1985, 0.1523, 0.4177], ["O", "4a", 0.0143, 0.0131, 0.5705], ["O", "4a", 0.0232, 0.6734, 0.0741], ["O", "4a", 0.0311, 0.3313, 0.0655], ["O", "4a", 0.1491, 0.8319, 0.8303], ["O", "4a", 0.1499, 0.5024, 0.8011], ["O", "4a", 0.152, 0.1616, 0.8045]], "relaxed_in": "r²SCAN+U (U = 2.5 eV on Fe)", "starting_structure": "a measured one from the Crystallography Open Database"}, "ground_state": {"method": "r²SCAN+U", "program": "dft", "energy_above_hull_meV_per_atom": 34, "magnetic_order": "ferrimagnetic"}, "notes_on_the_results": {"notes": ["In the calculated order, spins are parallel out to 3.11 Å, and opposed in all of the Fe3–Fe4 pairs at 3.15 Å and in all of the Fe2–Fe4 pairs at 3.24 Å. An element's sites are numbered as they come in the structure. The real crystal's pattern can be another.", "Spin–orbit coupling is added to the collinear state by second variation. In r²SCAN the spin moments within atomic spheres are Fe1 3.61, Fe2 −3.67, Fe3 −3.78, Fe4 3.68, O1 0.04, O2 −0.13, O3 0.20, O4 0.06, O5 −0.09, O6 −0.07 μB. This calculation leaves out the U, so its moments and gap differ from the ground state's. Without spin–orbit coupling, and on a rough k-mesh, the gap is about 1.4 eV.", "The easiest direction comes out as a. Spins along b cost 0.0246 meV per magnetic atom more, and along c, the hardest, 0.1118. The barrier between the first two is K = 0.148 MJ/m³, to within about 0.001 from the k-points and their smearing. K is less than semilocal functionals usually miss by in an insulator, so which direction is easier isn't settled.", "In meV per magnetic atom, the energy along b less that along a is made of −0.0125 from spin–orbit coupling in second variation and +0.0371 from the dipolar fields between the atoms (without a sample's shape). Half the change in each element's spin–orbit energy is Fe −0.0127, O +0.0007. That splits what two elements cause together equally between them, and would add up to the first part if second order were exact.", "Orbital moments are means over a site's atoms, projected on orthogonalised (Löwdin) atomic orbitals, in second variation, and positive where parallel to the atom's spin.", "The dipolar part is summed over the spin density of the run without spin–orbit coupling. It leaves out each atom's field on itself, taking an atom to be all the points that lie nearest to it. With touching spheres as the atoms, it would be +0.0345 meV per magnetic atom, in place of +0.0371.", "In its projected form, r²SCAN sees the spin density only along the direction that is being tested, so a tilt of the spins away from that direction has no exchange field. Symmetry lets the spins cant when they lie along some of these directions. The projected form leaves out the energy of that canting, which can exceed the whole anisotropy, and reverse its sign. Second variation in the multicollinear form, which includes canting but can also give an ion a false anisotropy, above all one of spin ½, comes out unstable, so the collinear order may be no minimum.", "The finest k-mesh has 360 points, with a smearing of 0.05 eV. The directions are compared by their free energies at that smearing. The PAW data and the cutoff, of 594 eV, are the defaults of the DFT code.", "The remaining notes are on the crystal's structure and ground state.", "The crystal lies 34 meV per atom above another structure of this formula, a measured one (COD 2101167) in space group R-3c.", "A non-collinear magnetic order, of which none was calculated, is likely to be lower."]}, "run_times": {"this_property": ["r²SCAN single point (40 atoms, 45 k-points, spin-polarised): 1.9 min on 8 vCPUs (Intel Xeon).", "NumPy and SciPy, dipolar sum over the spin density: 82 s on 8 vCPUs (Intel Xeon).", "r²SCAN single point with force-theorem magnetic anisotropy, continued from the converged state, 2 runs (40 atoms, 45 k-points, 360-point k-mesh for the non-self-consistent bands, spin-polarised): 14 to 19 min each on 8 vCPUs (Intel Xeon).", "Together these used 4.8 vCPU-hours."]}}